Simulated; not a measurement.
{"step": "SiHCl* → SiH* + Cl*", "face": "tetragonal MoSi₂(110)", "about": "Part of a network of reactions for the thermal atomic layer deposition of MoSi2 on itself. The slab was cut from the crystal at rev-vdW-DF2's lattice (a = 3.215, c = 7.867 Å), and is 6.8 Å thick, with its lowest 50% of atoms held and Mo and Si outermost. In rev-vdW-DF2 its surface energy is 8% above that of the lowest face that was tried, (112), at chemical potentials midway between those of the film's equilibria with its two neighbouring solids. In rev-vdW-DF2's tests of this slab with Cl, CO and an adatom, a finer k-mesh than the energies' moved an energy of adsorption by up to 0.005 eV (0.2%), a wider cell (where the site was the same) by 0.007 eV (0.3%), and more held layers by 0.04 eV (2.1%), where the percentages are of those energies' mean size. The film is taken to be this form of the crystal, though it may grow in another, or be amorphous.", "method": "Plane-wave PAW DFT in our DFT code. rev-vdW-DF2 made the structures and vibrations, from starts that learned potentials proposed, and r²SCAN+rVV10, optB88-vdW and RPBE are single points on those structures. optB88-vdW is close kin to rev-vdW-DF2, so their agreement shows little, and RPBE has no dispersion, so it binds large fragments too weakly. A star marks what is adsorbed. Each fragment is alone in its cell on a clean face, where a film that grows is crowded and rough. Energies are electronic, with no zero-point energy unless they say so. The slab is Mo28Si56, with its lowest 42 atoms held, in a cell of 1.25 nm² by 22.5 Å, with a dipole correction. Its k-mesh is 2×2 shifted for structures and 3×3 for energies, which are extrapolated from a Gaussian smearing of 0.2 eV. Each energy had a search for lower electronic states. rev-vdW-DF2's also tested for a magnet, and the other methods have spin only where it found one. Wavenumbers are with the slab held still, so by the reduced mass the stretch of a bond to one of its atoms is too low, by up to about half where that atom is much the lighter. Reactants and products are each at their lowest found, and apart, from runs that aren't among those timed here. Atoms count as bonded within 1.22 times the sum of their covalent radii plus 0.1 Å, and hollows of different stacking aren't told apart.", "search": "The learned potential PET-MAD began 18 scans and 40 guesses with the bonds half made, and refined the lowest, which it also tried at 24 other places. Another learned potential climbed from 32 copies of the lowest tops. DFT tried 3 of the lowest paths, and a lower one may exist. Moves between sites and conformers are taken to be faster than the step. One calculator jumped between all these structures, which is the likely cause of any warning on its trajectory's energy.", "known_errors": ["Against 15 barriers of small molecules on Ru, Rh, Ir and NiAl, derived from measurements (three are those of functionals that match molecular beams, one of them RPBE), the mean absolute error was 0.41 eV (46% of the mean size) in rev-vdW-DF2, 0.50 (55%) in r²SCAN+rVV10, 0.35 (39%) in optB88-vdW and 0.16 (18%) in RPBE. On average rev-vdW-DF2 put the 7 from the gas 0.56 eV (77%) too low, the 5 splittings on the surface 0.29 eV (31%) too low and the 3 recombinations 0.28 eV (22%) too high. In rev-vdW-DF2, 29 differences between them of over 0.2 eV (0.87 on average) were 58% off, and 86% had the right sign. So rev-vdW-DF2 missed our pass mark (0.2 eV and 25%, with differences under 50% off and 85% right in sign). RPBE met it. Trends between faces are barely tested. No measured case had a halogen, a precursor or a large ligand, or was on Mo or a silicide.", "A random 162 steps were searched again on PET-MAD alone, about three times as hard and from another seed. In rev-vdW-DF2 its top was over 0.1 eV lower (about 14% of a typical barrier) in 24, and that much higher in 11. Only 10 of the lower ones were converged saddles that lead to the products, and those were at most 0.5 eV lower.", "As a test of the program alone, VASP made r²SCAN+rVV10 single points on the same structures for 1099 steps of smaller fragments without spin. Its barriers differed from our DFT code's by a mean 0.004 eV (0.6% of their mean size), and by at most 0.03."], "outcome": "The top is a saddle that was converged on DFT's forces, with a negative curvature along its mode. DFT relaxations from its two sides gave the structures before and after it. Those could stop at 0.05 eV/Å, so either may be a shelf and no true minimum.", "top_above_the_reactants_eV": {"rev-vdW-DF2": 0.09, "r²SCAN+rVV10": 0.14, "optB88-vdW": 0.06, "RPBE": 0.24, "range": "0.18 eV, 136% of their mean size (0.08 eV without RPBE)"}, "reaction_energy_eV": {"rev-vdW-DF2": -0.32, "r²SCAN+rVV10": -0.28, "optB88-vdW": -0.37, "RPBE": -0.18, "range": "0.19 eV, 66% of their mean size (0.09 eV without RPBE)", "signs": "agree"}, "rates": {"about": "By transition-state theory, at kT/h over the highest in free energy of the top and the two sides, with no tunnelling, diffusion or count of equivalent paths. Where two fragments meet, a constant is per site, and is to be multiplied by both coverages. The adsorbate's atoms vibrate harmonically on a rigid slab, with imaginary modes and those under 50 cm⁻¹ raised to that, which understates the entropy of what is loosely bound.", "°C": [200, 300, 400], "forward": {"rev-vdW-DF2_zero_point_change_to_the_top_eV": 0.01, "rev-vdW-DF2_prefactor_over_the_top_at_300_°C_per_s": "4.2e+12", "log10_rate_constant_per_s": {"rev-vdW-DF2": [11.6, 11.8, 11.9], "r²SCAN+rVV10": [11.1, 11.4, 11.6], "optB88-vdW": [11.9, 12.1, 12.2], "RPBE": [9.9, 10.4, 10.8], "range": [2.0, 1.7, 1.4], "range_without_RPBE": [0.8, 0.7, 0.6]}}, "backward": {"rev-vdW-DF2_zero_point_change_to_the_top_eV": 0.01, "rev-vdW-DF2_prefactor_over_the_top_at_300_°C_per_s": "2.0e+12", "log10_rate_constant_per_s": {"rev-vdW-DF2": [7.9, 8.7, 9.2], "r²SCAN+rVV10": [7.7, 8.5, 9.1], "optB88-vdW": [7.7, 8.5, 9.1], "RPBE": [7.7, 8.5, 9.0], "range": [0.2, 0.2, 0.2], "range_without_RPBE": [0.2, 0.2, 0.1]}}}, "in_rev-vdW-DF2": {"apart": {"SiHCl*": "Si to 2 Mo and 2 Si; H to 1 Mo", "Cl*": "Cl to 1 Mo", "SiH*": "Si to 2 Mo and 2 Si"}, "along_the_path": {"before": {"eV_against_the_top_on_the_structures_mesh": -0.02, "parting_Si1–Cl3_Å": 2.32, "bonded": "Si to 2 Mo and 2 Si; Cl to 1 Mo"}, "top": {"eV_against_the_top_on_the_structures_mesh": 0.0, "parting_Si1–Cl3_Å": 2.56, "bonded": "Si to 2 Mo and 2 Si; Cl to 1 Mo"}, "after": {"eV_against_the_top_on_the_structures_mesh": -0.12, "parting_Si1–Cl3_Å": 3.4, "bonded": "Si to 2 Mo and 2 Si; Cl to 1 Mo"}}, "at_the_top": {"bonds_to_the_slab_Å": {"Si1–Si(s)": [2.26, 2.26], "Si1–Mo(s)": [2.79, 3.04], "Cl3–Mo(s)": [2.54]}, "own_bonds_Å": {"Si1–H2": 1.49, "Si1–Cl3": 2.56}, "bader_charge_e": -0.61, "bader_charges_e": {"Si1": 0.6, "H2": -0.59, "Cl3": -0.61}, "work_function_eV": {"clean": 4.45, "with_it": 4.73}, "d_band_centre_of_the_bonded_atoms_when_clean_eV": -0.11, "largest_move_of_a_slab_atom_Å": 0.22, "wavenumbers_cm-1": "44i 39 118 229 281 366 412 635 2136", "structure_Å": "Si1 0.00 0.00 1.75; H2 -0.07 -0.36 3.19; Cl3 0.47 2.39 2.53; Si(s) 1.40 -0.49 0.04; Si(s) -1.48 0.07 0.04; Mo(s) 0.41 2.14 0.01; Mo(s) -0.46 -2.39 -0.08"}}, "run_times": ["a search for a fragment's poses with the learned potential PET-MAD (87 atoms): 294 s on 16 vCPUs (Intel Xeon).", "a search for a step's saddles with the learned potential PET-MAD (87 atoms): 557 s on 16 vCPUs (AMD EPYC).", "rev-vdW-DF2 search for a saddle and its ends in our DFT code, with the learned potential PET-MAD choosing the steps, 2 runs (87 atoms): 688 to 804 s each on 16 vCPUs (AMD EPYC, Intel Xeon).", "rev-vdW-DF2 relaxation of a slab in our DFT code (84 atoms): 23 s on 16 vCPUs (AMD EPYC).", "rev-vdW-DF2 single point on a slab in our DFT code, with a search for lower electronic states, 3 runs (84 to 87 atoms): 35 to 631 s each on 16 vCPUs (AMD EPYC, Intel Xeon).", "r²SCAN+rVV10 single point on a slab in our DFT code, with a search for lower electronic states, 2 runs (84 to 87 atoms): 228 to 251 s each on 16 vCPUs (Intel Xeon).", "optB88-vdW single point on a slab in our DFT code, with a search for lower electronic states, 2 runs (84 to 87 atoms): 55 to 63 s each on 16 vCPUs (AMD EPYC, Intel Xeon).", "RPBE single point on a slab in our DFT code, with a search for lower electronic states, 2 runs (84 to 87 atoms): 33 to 101 s each on 16 vCPUs (AMD EPYC, Intel Xeon).", "searches for saddles and their ends with a learned potential, and not DFT (87 atoms): 12 s on one shared H100.", "rev-vdW-DF2 force constants of an adsorbate by finite differences in our DFT code (87 atoms): 447 s on 16 vCPUs (Intel Xeon)."]}